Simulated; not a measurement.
{"step": "CH3N(CH2)NH2* → CH3NCH2* + NH2*", "face": "β-Mo₂N(001)", "about": "Part of a network of reactions for the thermal atomic layer deposition of Mo2N on itself. The slab was cut from the crystal at rev-vdW-DF2's lattice (a = 4.244, c = 7.987 Å), and is 10.3 Å thick, with its lowest 67% of atoms held and Mo and N outermost. In rev-vdW-DF2 it had the lowest surface energy of 12 endings with the film's own formula, of 8 low-index faces that aren't polar, each in its smallest cell. In rev-vdW-DF2's tests of this slab with Cl, CO and an adatom, a finer k-mesh than the energies' moved an energy of adsorption by up to 0.03 eV (1.3%), a wider cell (where the site was the same) by 0.01 eV (0.4%), and more held layers by 0.01 eV (0.6%), where the percentages are of those energies' mean size. In rev-vdW-DF2 3.5% of the bulk crystal's phonon modes are imaginary, down to 125i cm⁻¹, so it may distort, though this slab didn't. By that functional's static energies this ending would take up more N wherever the film is stable, so a lone fragment here binds to a face that would probably be partly covered. Vibrations are taken on a rigid slab, so by the reduced mass the stretch of a bond to one of its N, other than H's, can be a quarter or more too low. The film is taken to be this form of the crystal, though it may grow in another, or be amorphous.", "method": "Plane-wave PAW DFT in our DFT code. rev-vdW-DF2 made the structures and vibrations, from starts that learned potentials proposed, and r²SCAN+rVV10, optB88-vdW and RPBE are single points on those structures. optB88-vdW is close kin to rev-vdW-DF2, so their agreement shows little, and RPBE has no dispersion, so it binds large fragments too weakly. A star marks what is adsorbed. Each fragment is alone in its cell on a clean face, where a film that grows is crowded and rough. Energies are electronic, with no zero-point energy unless they say so. The slab is Mo72N36, with its lowest 72 atoms held, in a cell of 1.08 nm² by 27.5 Å, with a dipole correction. Its k-mesh is 2×2 shifted for structures and 3×3 shifted for energies, which are extrapolated from a Gaussian smearing of 0.2 eV. Each energy had a search for lower electronic states. rev-vdW-DF2's also tested for a magnet, and the other methods have spin only where it found one. Wavenumbers are with the slab held still, so by the reduced mass the stretch of a bond to one of its atoms is too low, by up to about half where that atom is much the lighter. Reactants and products are each at their lowest found, and apart, from runs that aren't among those timed here. Atoms count as bonded within 1.22 times the sum of their covalent radii plus 0.1 Å, and hollows of different stacking aren't told apart.", "search": "The learned potential PET-MAD began 18 scans and 40 guesses with the bonds half made, and refined the lowest, which it also tried at 24 other places. Another learned potential climbed from 32 copies of the lowest tops. DFT tried 4 of the lowest paths, and a lower one may exist. Moves between sites and conformers are taken to be faster than the step. One calculator jumped between all these structures, which is the likely cause of any warning on its trajectory's energy.", "known_errors": ["Against 15 barriers of small molecules on Ru, Rh, Ir and NiAl, derived from measurements (three are those of functionals that match molecular beams, one of them RPBE), the mean absolute error was 0.41 eV (46% of the mean size) in rev-vdW-DF2, 0.50 (55%) in r²SCAN+rVV10, 0.35 (39%) in optB88-vdW and 0.16 (18%) in RPBE. On average rev-vdW-DF2 put the 7 from the gas 0.56 eV (77%) too low, the 5 splittings on the surface 0.29 eV (31%) too low and the 3 recombinations 0.28 eV (22%) too high. In rev-vdW-DF2, 29 differences between them of over 0.2 eV (0.87 on average) were 58% off, and 86% had the right sign. So rev-vdW-DF2 missed our pass mark (0.2 eV and 25%, with differences under 50% off and 85% right in sign). RPBE met it. Trends between faces are barely tested. No measured case had a halogen, a precursor or a large ligand, or was on Mo or a silicide.", "A random 162 steps were searched again on PET-MAD alone, about three times as hard and from another seed. In rev-vdW-DF2 its top was over 0.1 eV lower (about 14% of a typical barrier) in 24, and that much higher in 11. Only 10 of the lower ones were converged saddles that lead to the products, and those were at most 0.5 eV lower.", "As a test of the program alone, VASP made r²SCAN+rVV10 single points on the same structures for 1099 steps of smaller fragments without spin. Its barriers differed from our DFT code's by a mean 0.004 eV (0.6% of their mean size), and by at most 0.03."], "outcome": "The top is a saddle that was converged on DFT's forces, with a negative curvature along its mode. DFT relaxations from its two sides gave the structures before and after it. Those could stop at 0.05 eV/Å, so either may be a shelf and no true minimum.", "top_above_the_reactants_eV": {"rev-vdW-DF2": 0.3, "r²SCAN+rVV10": 0.38, "optB88-vdW": 0.27, "RPBE": 0.29, "range": "0.11 eV, 35% of their mean size (0.11 eV without RPBE)"}, "reaction_energy_eV": {"rev-vdW-DF2": -1.97, "r²SCAN+rVV10": -2.03, "optB88-vdW": -1.94, "RPBE": -1.83, "range": "0.20 eV, 10% of their mean size (0.09 eV without RPBE)", "signs": "agree"}, "rates": {"about": "By transition-state theory, at kT/h over the highest in free energy of the top and the two sides, with no tunnelling, diffusion or count of equivalent paths. Where two fragments meet, a constant is per site, and is to be multiplied by both coverages. The adsorbate's atoms vibrate harmonically on a rigid slab, with imaginary modes and those under 50 cm⁻¹ raised to that, which understates the entropy of what is loosely bound.", "°C": [200, 300, 400], "forward": {"rev-vdW-DF2_zero_point_change_to_the_top_eV": -0.1, "rev-vdW-DF2_prefactor_over_the_top_at_300_°C_per_s": "1.3e+13", "log10_rate_constant_per_s": {"rev-vdW-DF2": [10.9, 11.4, 11.7], "r²SCAN+rVV10": [10.0, 10.7, 11.1], "optB88-vdW": [11.2, 11.6, 11.9], "RPBE": [11.0, 11.5, 11.8], "range": [1.2, 0.9, 0.8], "range_without_RPBE": [1.2, 0.9, 0.8]}}, "backward": {"rev-vdW-DF2_zero_point_change_to_the_top_eV": 0.03, "rev-vdW-DF2_prefactor_over_the_top_at_300_°C_per_s": "8.1e+12", "log10_rate_constant_per_s": {"rev-vdW-DF2": [-11.8, -7.4, -4.4], "r²SCAN+rVV10": [-13.2, -8.6, -5.4], "optB88-vdW": [-11.1, -6.9, -3.9], "RPBE": [-10.0, -6.0, -3.2], "range": [3.2, 2.6, 2.2], "range_without_RPBE": [2.1, 1.7, 1.5]}}}, "in_rev-vdW-DF2": {"apart": {"CH3N(CH2)NH2*": "C to 1 Mo; N to 1 Mo (×2)", "CH3NCH2*": "C to 2 Mo; H to 1 Mo; N to 2 Mo", "NH2*": "N to 2 Mo"}, "along_the_path": {"before": {"eV_against_the_top_on_the_structures_mesh": -0.3, "parting_N4–N9_Å": 1.48, "bonded": "C to 1 Mo; N to 1 Mo (×2)"}, "top": {"eV_against_the_top_on_the_structures_mesh": 0.0, "parting_N4–N9_Å": 1.84, "bonded": "C to 1 Mo; N to 1 Mo (×2)"}, "after": {"eV_against_the_top_on_the_structures_mesh": -1.33, "parting_N4–N9_Å": 3.32, "bonded": "C to 1 Mo; N to 1 Mo (×2)"}}, "at_the_top": {"bonds_to_the_slab_Å": {"C1–Mo(s)": [2.23], "N4–Mo(s)": [2.22], "N9–Mo(s)": [2.12]}, "own_bonds_Å": {"C1–N4": 1.48, "N4–C5": 1.47}, "bader_charge_e": -0.59, "bader_charges_e": {"C1": -0.03, "N4": -0.77, "C5": 0.3, "N9": -0.84}, "work_function_eV": {"clean": 4.15, "with_it": 3.42}, "d_band_centre_of_the_bonded_atoms_when_clean_eV": -0.32, "largest_move_of_a_slab_atom_Å": 0.12, "wavenumbers_cm-1": "498i 116 137 157 200 265 339 347 367 461 506 553 586 835 888 929 1010 1050 1092 1141 1157 1364 1379 1417 1427 1473 2851 2889 2920 2970 2993 3316 3429", "structure_Å": "C1 0.00 0.00 1.83; H2 -0.42 -0.86 2.39; H3 -0.23 0.90 2.42; N4 1.48 -0.09 1.76; C5 2.17 0.48 2.91; H6 3.25 0.33 2.81; H7 1.80 0.04 3.86; H8 1.98 1.57 2.93; N9 1.89 -1.88 1.81; H10 2.77 -1.80 2.31; H11 1.17 -2.25 2.44; Mo(s) -0.84 0.40 -0.19; Mo(s) 2.06 0.42 -0.32; Mo(s) 2.08 -2.51 -0.21"}}, "run_times": ["a search for a fragment's poses with the learned potential PET-MAD (119 atoms): 899 s on 16 vCPUs (AMD EPYC).", "a search for a step's saddles with the learned potential PET-MAD (119 atoms): 1,779 s on 16 vCPUs (Intel Xeon).", "rev-vdW-DF2 search for a saddle and its ends in our DFT code, with the learned potential PET-MAD choosing the steps, 2 runs (119 atoms): 479 to 1,037 s each on 16 vCPUs (AMD EPYC).", "rev-vdW-DF2 relaxation of a slab in our DFT code (108 atoms): 56 s on 16 vCPUs (AMD EPYC).", "rev-vdW-DF2 single point on a slab in our DFT code, with a search for lower electronic states, 3 runs (108 to 119 atoms): 31 to 1,487 s each on 16 vCPUs (AMD EPYC, Intel Xeon).", "r²SCAN+rVV10 single point on a slab in our DFT code, with a search for lower electronic states, 2 runs (108 to 119 atoms): 227 to 517 s each on 16 vCPUs (AMD EPYC, Intel Xeon).", "optB88-vdW single point on a slab in our DFT code, with a search for lower electronic states, 2 runs (108 to 119 atoms): 84 to 95 s each on 16 vCPUs (AMD EPYC, Intel Xeon).", "RPBE single point on a slab in our DFT code, with a search for lower electronic states, 2 runs (108 to 119 atoms): 92 to 122 s each on 16 vCPUs (Intel Xeon).", "searches for saddles and their ends with a learned potential, and not DFT (119 atoms): 18 s on one shared H100.", "rev-vdW-DF2 force constants of an adsorbate by finite differences in our DFT code, 2 runs (119 atoms): 542 to 714 s each on 16 vCPUs (AMD EPYC)."]}